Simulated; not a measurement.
{"material": "amorphous Sb₃₃Te₃₅Se₃₂", "nominal_atomic_percent": {"Sb": 33.0, "Se": 32.0, "Te": 35.0}, "how_its_cells_were_made": "A learned potential (a NEP) cooled 6 melts of about 100 atoms (starting temperature 1200 K) at 0.7 K/ps, under 0.3 GPa, and another, PET-MAD, annealed them. VASP, in r²SCAN+rVV10 without spin, then relaxed each glass's atoms and volume at 0 K. The melts were cooled under a load, which was chosen to bring six trial glasses near their measured densities. So fast a quench leaves more disorder than a real glass has, and the composition may really crystallise or unmix.", "cell": "Number 3 of 6. One cell's values scatter about the glass's.", "atoms_in_the_cell": {"Sb": 32, "Se": 31, "Te": 34}, "structure": {"method": "A learned potential's quench, last relaxed in r²SCAN+rVV10 by our DFT code.", "cubic_cell_side_angstrom": 14.633, "positions_angstrom": {"Sb": [[13.82, 4.74, 5.8], [3.83, 5.75, 6.4], [10.41, 5.7, 5.3], [3.76, 6.69, 2.88], [9.59, 6.58, 13.15], [9.77, 11.26, 2.57], [7.19, 8.48, 6.1], [2.6, 10.01, 14.57], [4.3, 13.79, 8.14], [13.64, 8.36, 7.19], [11.57, 12.36, 9.65], [7.28, 3.42, 12.64], [8.2, 14.46, 0.66], [13.79, 2.05, 10.57], [8.05, 7.33, 2.34], [11.35, 0.59, 3.04], [9.91, 0.53, 11.43], [11.53, 10.03, 12.42], [0.22, 2.18, 3.04], [6.04, 14.41, 11.83], [3.09, 9.73, 7.71], [5.39, 7.07, 13.71], [11.16, 0.7, 7.31], [13.34, 6.75, 13.26], [6.85, 10.72, 14.54], [1.95, 4.15, 9.35], [12.86, 11.99, 5.51], [6.08, 2.42, 5.78], [1.04, 9.5, 4.15], [4.6, 10.3, 11.08], [14.59, 12.41, 1.86], [12.22, 5.45, 1.77]], "Se": [[2.88, 8.54, 12.43], [4.89, 5.07, 11.58], [2.18, 11.5, 2.92], [7.32, 1.77, 10.51], [13.64, 0.16, 4.24], [5.06, 8.66, 8.99], [8.14, 13.04, 13.06], [11.6, 7.7, 11.31], [3.5, 8.55, 4.82], [9.18, 8.68, 4.43], [11.64, 4.79, 13.59], [2.6, 4.79, 4.32], [4.32, 3.44, 7.63], [6.56, 0.34, 7.17], [9.27, 9.77, 0.38], [9.55, 13.82, 8.7], [9.72, 10.79, 10.76], [12.88, 6.74, 4.25], [13.07, 2.32, 1.2], [12.2, 13.76, 11.83], [11.7, 3.35, 5.1], [14.48, 4.56, 10.96], [0.67, 10.99, 6.31], [7.51, 5.62, 0.02], [5.46, 8.8, 1.28], [1.58, 6.19, 7.78], [8.73, 5.09, 11.24], [9.6, 5.12, 2.77], [13.03, 10.62, 3.1], [12.18, 7.89, 0.72], [0.26, 11.22, 14.17]], "Te": [[4.22, 12.34, 13.59], [1.95, 13.97, 12.26], [2.42, 11.81, 9.53], [13.54, 13.88, 8.0], [8.73, 7.58, 8.28], [11.14, 2.67, 9.84], [11.13, 13.28, 0.95], [7.96, 1.27, 3.64], [13.93, 10.86, 10.91], [6.49, 2.95, 2.0], [2.3, 0.25, 5.87], [4.65, 11.71, 6.06], [4.08, 0.78, 3.92], [7.09, 8.81, 12.14], [6.88, 5.51, 8.28], [1.27, 7.59, 1.4], [12.31, 5.9, 7.93], [7.32, 11.29, 6.59], [2.11, 0.67, 1.5], [0.37, 2.23, 7.95], [8.53, 3.66, 7.03], [5.55, 0.94, 0.26], [9.71, 2.11, 13.9], [6.43, 12.5, 9.77], [0.43, 5.05, 0.74], [3.44, 1.08, 10.72], [7.08, 12.22, 2.44], [6.43, 5.74, 4.03], [4.05, 4.46, 0.8], [0.27, 8.57, 9.74], [11.42, 10.07, 7.19], [0.36, 1.12, 13.84], [2.91, 4.3, 12.97], [10.12, 13.51, 5.05]]}}, "density": {"method": "The volume that VASP's r²SCAN+rVV10 gave after the learned potential's quench.", "known_error": "It was about 4% under the measured density in 32 chalcogenide glasses and films.", "g_per_cm3": 5.66}, "thermal_conductivity": {"method": "Calculated by the harmonic theory of Allen and Feldman, in r²SCAN+rVV10 without spin, by our plane-wave PAW DFT code. That relaxed the cell's atoms again at its volume, to 0.003 eV/Å, and found its force constants by perturbation theory, at 300 eV and Γ. They were interpolated to 4×4×4 wavevectors. The long-ranged forces of the Born charges are left out in this cell, where the filled and empty levels at that k-point, which may be a defect's, lie within 0.5 eV, and the levels there are smeared by 0.05 eV. A mode's diffusivity sums its couplings to the others by the heat flux, and we gave that sum's delta function a Gaussian's standard deviation of 0.3 meV, which is four spacings of the lower half of the modes. The modes have Bose–Einstein statistics, and the structure is frozen at every temperature. Anharmonicity, the long free paths of sound waves, any electrons' heat and a film's interfaces are left out.", "known_error": "It usually reads low, and it failed its check on changes. For about 35 chalcogenide glasses and films at room temperature, it gave a median of about 0.75 of the measured value, and 0.6 to 1.15 for eight in ten. Most bulk selenides read about 0.7, as did Ge₂Sb₂Te₅, the best-measured film, while one laboratory's films and two Te-rich glasses mostly read high. It followed the changes among bulk Ge–Ga–Se glasses, but among like tellurides it did worse than assuming none. Other temperatures are unchecked, and many such glasses soften or crystallise below 600 K.", "at_300_k_w_per_m_k": 0.185, "along_x_y_and_z_at_300_k_w_per_m_k": [0.179, 0.185, 0.191], "by_temperature_w_per_m_k": {"100 K": 0.17, "150 K": 0.179, "200 K": 0.182, "250 K": 0.184, "300 K": 0.185, "400 K": 0.186, "500 K": 0.186, "600 K": 0.186}}, "run_times": ["r²SCAN+rVV10 relaxation, perturbation theory and Allen–Feldman sums in our DFT code (97 atoms): 957 s on 16 vCPUs (AMD EPYC)."]}